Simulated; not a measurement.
{"formula": "K2MgNpO6", "space_group": "Fm-3m", "property": "Mössbauer parameters", "of": {"nucleus": "237Np"}, "method": {"name": "r²SCAN", "program": "dft", "known_error": "In our tests its isomer shifts missed 6 measured ones by 6 mm/s on average, of a range of 92."}, "notes": ["The parameters are for atoms at rest. They are calculated with harder PAW data than usual. Velocities are for the γ ray of 59.54 keV.", "The isomer shift is against NpAl₂, from the density at the nucleus by a straight line that is fitted to the measured shifts of 6 sites. So few sites, of which only one is in a metal, make the known error itself unsure. The one of Np(VI) was missed by 16 mm/s when it was left out of the fit.", "The remaining notes are on the crystal's structure and ground state.", "Without a U, r²SCAN can turn an insulating oxide or halide with moments into a metal.", "r²SCAN can give a metal moments that are too large, or that the real one lacks, and can choose the wrong order."], "caution": "The crystal's structure or ground state is in some doubt; see the notes after the results.", "values": {"sites": {"Np": {"isomer_shift_mm_per_s": -89, "quadrupole_coupling_mm_per_s": 0}}}, "structure": {"cell": {"a": 8.182}, "sites": [["K", "8c", 0.25, 0.25, 0.25], ["Mg", "4a", 0, 0, 0], ["Np", "4b", 0.5, 0.5, 0.5], ["O", "24e", 0.2566, 0, 0]], "relaxed_in": "r²SCAN", "starting_structure": "a calculated one from the Alexandria database"}, "ground_state": {"method": "r²SCAN", "program": "dft", "energy_above_hull_meV_per_atom": 127, "magnetic_order": "ferromagnetic", "kind_of_order_is_decided_in_this_method": false}, "notes_on_the_results": {"notes": ["No hyperfine field is given, since at Np it usually comes mostly from the 5f electrons' orbital moment, which needs spin–orbit coupling.", "The remaining notes are on the crystal's structure and ground state.", "The magnetic order is undecided, since the lowest states are too close to rank with confidence.", "Spin–orbit coupling takes the ground state's density of states at the Fermi level from 0.95 to 0.71 per eV per atom. So large a change may come from a sharp peak, and is then unreliable.", "Spin–orbit coupling takes the ground state's largest spin moment from 0.17 to 0.08 μB."]}, "run_times": {"this_property": ["r²SCAN single point with electric field gradients (10 atoms, 14×14×14 k-mesh, spin-polarised, 800 eV cutoff): 37 s on 16 vCPUs (Intel Xeon).", "r²SCAN single point with electric field gradients (10 atoms, 11×11×11 k-mesh, spin-polarised, 800 eV cutoff): 93 s on 4 vCPUs (Intel Xeon).", "Together these used 16 vCPU-minutes."]}}